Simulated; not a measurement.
{"formula": "Ca2PdN", "space_group": "Cmcm", "property": "optical response and colour of a metal", "method": {"name": "r²SCAN", "program": "dft", "known_error": "In our tests on 21 metals, its reflectance near 633 nm missed the measured one by 4 percentage points in the median, but by 19 to 28 in copper, TiN and AuAl₂, and in an earlier test by 38 in VN."}, "notes": ["The spectrum is that of independent particles, without local fields or spin–orbit coupling. The free electrons' damping isn't calculated, but taken as 0.1 eV. The transitions between bands are smeared by 0.1 eV, and their lifetimes, which would smooth peaks and dips, are left out.", "A reflectance is a flat surface's at normal incidence, and the colour is that of its mirror reflection in daylight. They and ε are means over polarisations. The film is free-standing and has that mean ε, and the sunlight is AM1.5G. The sphere is far smaller than the wavelength, and a value for a range is a mean over photon energy. The dip is the lowest clear local minimum from 390 to 750 nm, and its place is only rough.", "The lowest plasmon is taken as the first energy at which ε₁ rises through zero with an ε₂ under 2, or under 5 if that zero is sharp. The strongest peak of energy loss can lie far higher. Over 8 eV ε₁ often grazes zero, so the plasmon can be many eV wide, and another zero could have counted. Its energy hasn't been tested against measurement."], "values": {"unscreened_plasma_energy_of_free_electrons_eV": 2.83, "least_unscreened_plasma_energy_over_polarisations_eV": 0.88, "polarisation_of_plasmon_and_onset": "along a", "lowest_plasmon_eV": 10.14, "interband_onset_eV": null, "reflectance_percent": {"450 nm": 29, "550 nm": 42, "633 nm": 40, "650 nm": 38}, "permittivity_at_633_nm": {"ε1": 5.7, "ε2": 11}, "dip_in_reflectance": {"wavelength_nm": 390, "reflectance_percent": 27}, "interband_ε2": {"0.5 eV": 0.66, "0.75 eV": 4.2, "1 eV": 11, "1.25 eV": 9.0, "1.5 eV": 8.5, "2 eV": 11, "3 eV": 6.3, "5 eV": 3.1}, "colour_CIELAB": {"L*": 69, "a*": -3, "b*": 14, "C*": 15}, "sunlight_absorbed_by_an_opaque_piece_percent": 62, "daylight_through_a_10_nm_film_percent": 42, "width_of_hyperbolic_range_eV": 0.44, "absorption_of_a_small_sphere_in_water_um2_per_um3": {"400 to 700 nm": 22, "700 to 1350 nm": 9.1}, "mean_interband_ε2_from_800_to_2500_nm": 7.4}, "structure": {"cell": {"a": 3.512, "b": 17.788, "c": 4.846}, "sites": [["Ca", "4c", 0, 0.1009, 0.25], ["Ca", "4c", 0, 0.2852, 0.25], ["Pd", "4c", 0, 0.4658, 0.25], ["N", "4c", 0, 0.6917, 0.25]], "relaxed_in": "r²SCAN", "starting_structure": "a calculated one from the Alexandria database"}, "ground_state": {"method": "r²SCAN", "program": "dft", "energy_above_hull_meV_per_atom": 117, "magnetic_order": "none"}, "notes_on_the_results": {"notes": ["The free electrons' plasma energy is 2.83 eV (3.7 along a, 0.9 along b and 3.1 along c). The plasmon is given for light polarised along a, where the crystal conducts best. That polarisation's ε₁ first rises through zero at 1.30 eV, but with an ε₂ of 5.0 that is too damped to count as a plasmon. With such a loss a zero counts only if its width is under a fifth of its energy, and this one's width is 0.58 eV. The lowest zero that is sharp, or has little loss, is the plasmon at 10.14 eV. By axis, the lowest plasmons are: none under 8 eV (a zero at 1.30 eV is too damped) along a, none under 8 eV (a zero at 0.20 eV is too damped) along b and 0.74 eV along c.", "Up to 8 eV, the mean ε₂ of the transitions between bands has local peaks of 12 at 1.1 eV and 12 at 2.0 eV. For light polarised along a, the ε₂ of the transitions between bands is already over 1 at 0.3 eV, the lowest energy that is looked at, so no onset is given. A clear window, in which it stays under 1 just above the plasmon, is looked for only where the plasmon lies under 5 eV.", "At 633 nm, depending on the polarisation, it reflects 38% along a, 37% along b and 44% along c, a contrast of 8 points by the unrounded values.", "Between 0.5 and 5 eV, a small sphere of it in water absorbs with its most prominent peak at 4.84 eV, where its cross-section for each volume is 80 μm² per μm³ and ε is −2.0 + 4.1i for the polarisation that absorbs most. The sphere's plasmon needs ε₁ near −3.5 and a small ε₂.", "From 0.3 eV, the lowest energy that is looked at, to 0.74 eV the crystal is hyperbolic: ε₁ is negative for one polarisation and positive for another, and in both larger in size than ε₂. The loss matters least at 0.48 eV, where ε is −44 + 13i along a, 14 + 1.2i along b and −27 + 8.8i along c. Its upper end is set by the negative ε₁, and just beyond it ε is −8.8 + 9.3i along a."]}, "run_times": {"this_property": ["r²SCAN single point with independent-particle optics (8 atoms, 400 k-points, 119 bands, k·p interpolation between the k-points): 2.8 min on 4 vCPUs (Intel Xeon)."]}}